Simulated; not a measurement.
{"formula": "Ce3Si6N11", "space_group": "P4bm", "property": "lattice thermal conductivity", "of": {"temperature_K": 600}, "method": {"name": "the phonons' Boltzmann equation with three-phonon, four-phonon and isotope scattering but none by spins, and wave-like tunnelling between branches, on forces from r²SCAN", "program": "The DFT code, phono3py 4.13 and FourPhonon 1.3, with our own scripts for the force constants", "known_error": "Our test against measurement left out runs that failed such a check."}, "notes": ["The crystal is taken as perfectly ordered, and any mixing of its elements on one kind of site, as in a solid solution, would usually lower the conductivity, and greatly if their masses differ widely.", "The forces are those of the ferromagnetic state that was calculated, at 0 K. Heat that the spins carry is left out, and so is their scattering of phonons. That scattering would lower the lattice's part, above all where the spins are disordered. In our test at 300 K, MnF₂, MnO and MnTe, and NiO and Fe₂O₃ with a U, came out at 0.7 to 1.4 times their measured conductivities, but Cr₂O₃ at 3.4 times.", "An element's sites are numbered in the order in which the structure lists them.", "Wavevectors q are in the reciprocal axes of the conventional cell.", "The remaining notes are on the crystal's structure and ground state.", "r²SCAN leaves the 4f electron of trivalent Ce at the Fermi level, which can make an insulator a metal. A partly filled 4f shell has several states in r²SCAN, and a calculation can end in one that is up to 0.1 eV per atom above the lowest.", "Beside the open 4f shell of trivalent Ce, Eu or Yb, the gap in r²SCAN usually opens at the 4f levels, and was 4 to 8 times too narrow in our tests on five oxides.", "r²SCAN can choose the wrong magnetic order, or give one to a crystal that really has none."], "caution": "Some of these results are doubtful; see the notes after them.", "structure": {"cell": {"a": 10.133, "c": 4.853}, "sites": [["Ce", "2a", 0, 0, 0], ["Ce", "4c", 0.1805, 0.6805, 0.0052], ["Si", "4c", 0.3827, 0.8827, 0.0469], ["Si", "8d", 0.0787, 0.2093, 0.5357], ["N", "2b", 0.5, 0, 0.0719], ["N", "4c", 0.3465, 0.8465, 0.7], ["N", "8d", 0.0749, 0.2312, 0.1832], ["N", "8d", 0.0797, 0.8215, 0.6457]], "relaxed_in": "r²SCAN", "starting_structure": "a calculated one from the Materials Project"}, "values": {"conductivity_W_per_m_K": null}, "ground_state": {"method": "r²SCAN", "program": "dft", "energy_above_hull_meV_per_atom": 0, "magnetic_order": "ferromagnetic", "kind_of_order_is_decided_in_this_method": false}, "notes_on_the_results": {"notes": ["The conductivity isn't settled, since the mesh of phonons is too coarse for it.", "The solution itself came to 3.74 W/(m K), as a mean over directions. That and the figures below may be far off, and count as no values. The force constants were fitted to the forces in 36 randomly displaced supercells, with Born charges found by perturbation theory with PBEsol+U, on the crystal as relaxed in that, with a U of 4 eV on Ce.", "By direction, the solution came to 3.30 W/(m K) in the plane of a and b, and 4.63 along c.", "The heat capacity is 2.87 MJ/(m³ K). In displacements as large as classical thermal motion's, the cubic forces are 17% of the harmonic ones. The strongest bonds set that figure, which says little of a loosely held atom. Over all the modes, most of which carry little heat, the phonons' widths are on average 2.0% of their frequencies. Four-phonon collisions make 8% of the scattering of those that carry the heat.", "Half of the heat is carried by phonons below 59 cm⁻¹, and nine tenths below 411, in a spectrum that reaches 1155 and whose widest gap runs from 1032 to 1130. Half is carried by free paths of over 27 nm, in modes that hold 0.41% of the heat capacity. Half is carried by phonons that are faster than 3.2 km/s, and half by those that live longer than 8.6 ps. These medians follow whichever modes still carry the heat, so more scattering can raise them.", "By frequency, in steps of 100 cm⁻¹ from zero, the shares of the heat are 70, 7, 6, 7, 4 and 2%, with 4% above 600. By branch, counted from the lowest at each wavevector, the first 6 carry 25, 24, 13, 1, 0 and 6%, and the other 114 together 30%.", "These are the 8 modes with the largest shares of the heat on this mesh of 81 wavevectors, each with its number of equivalent wavevectors, its frequency, speed and lifetime, and their joint share: branch 3 at q = (0, 0, 1/9), ×2, 57 cm⁻¹, 6.6 km/s, 34 ps, 12.9%; branch 2 at q = (1/3, 0, 0), ×4, 55 cm⁻¹, 4.4 km/s, 13 ps, 8.0%; branch 1 at q = (1/3, 0, 0), ×4, 45 cm⁻¹, 3.5 km/s, 19 ps, 7.4%; branch 2 at q = (0, 0, 1/9), ×2, 32 cm⁻¹, 4.0 km/s, 49 ps, 6.8%; branch 1 at q = (0, 0, 1/9), ×2, 32 cm⁻¹, 4.0 km/s, 49 ps, 6.8%; branch 1 at q = (1/3, 0, 1/9), ×8, 55 cm⁻¹, 3.2 km/s, 12 ps, 5.7%; branch 2 at q = (1/3, 0, 1/9), ×8, 61 cm⁻¹, 3.6 km/s, 7.8 ps, 4.8%; branch 6 at q = (1/3, 0, 1/9), ×8, 87 cm⁻¹, 3.0 km/s, 5.6 ps, 2.5%. The modes nearest Γ also stand for the longer waves that the mesh misses, so their shares, and those of the lowest frequencies, depend on the mesh.", "It would be 7% higher without four-phonon scattering, 1% higher with one isotope of each element, and the same by relaxation times, which treat every collision as resisting the flow. Tunnelling between modes gives 23% of it, or 0.87 W/(m K), which is left out of the shares of the heat above. Our own correction for the longest sound waves, which phono3py's mesh samples poorly, gives 14% of the conductivity. In grains of 100 nm, whose walls scatter every phonon, it is 2.80 W/(m K), or 75% as much. That includes 0.87 W/(m K) of tunnelling, which was calculated again with the walls' scattering added to the modes' widths. Of the heat in those grains, tunnelling aside, half is carried below 83 cm⁻¹ and nine tenths below 480, and the lowest three branches carry 47%. With tunnelling, the conductivity within such a grain is 2.78 W/(m K) along a, 2.78 along b and 2.84 along c. Tunnelling isn't calculated again for the mean values without four-phonon scattering and with one isotope of each element, but is held at 0.87 W/(m K).", "By the fitted force constants, the lowest optical mode at Γ is 74 cm⁻¹, moving the atoms mostly along c, with 91% of its kinetic energy on Ce (91% on Ce2); and the lowest mode of the waves that double the cell, at X, is 61 cm⁻¹, moving the atoms mostly along c, with 77% of its kinetic energy on Ce (67% on Ce2 and 10% on Ce1), 12% on Si and 11% on N. A mode can be low because its atoms are heavy, so these shares needn't show which atom is held most loosely.", "Its stability wasn't tested further by a spectrum from frozen waves.", "The remaining notes are on the crystal's structure and ground state.", "A distortion to a lower symmetry shifts atoms by up to 0.01 Å, which is averaged out in the structure that is given."]}, "run_times": {"this_property": ["Drawing of randomly displaced supercells: 3 s on 4 vCPUs (AMD EPYC).", "r²SCAN single point, 40 runs (spin-polarised): from 2.2 min (160 atoms, 4 k-points) to 17 min (200 atoms, 2×2×2 k-mesh) on 16 vCPUs, summing to 3.4 h.", "PBEsol+U single point, with its SCF unconverged (40 atoms, 24 k-points, spin-polarised): 4.3 min on 4 vCPUs (AMD EPYC).", "PBEsol+U single point (40 atoms, 24 k-points, spin-polarised): 3.5 min on 16 vCPUs (AMD EPYC).", "PBEsol+U single point (40 atoms, 24 k-points, spin-polarised): 99 s on 4 vCPUs (AMD EPYC).", "PBEsol+U search for the lowest filling of the orbitals (40 atoms, 4 k-points, spin-polarised, light settings): 3.1 min on 4 vCPUs (AMD EPYC).", "PBEsol+U relaxation, 2 runs (40 atoms, spin-polarised): 4.0 min (72 k-points, 2 steps) and 5.3 min (24 k-points, 10 steps) on 16 vCPUs (AMD EPYC).", "PBEsol+U single point with band energies, 2 runs (40 atoms, 72 k-points, spin-polarised): 2.5 min (bands at 29 k-points) and 2.9 min (bands at 59 k-points) on 16 vCPUs (AMD EPYC).", "PBEsol+U DFPT permittivity and Born charges with their ground state (40 atoms, 32 k-points, 32-point k-mesh for the field's response in a reduced basis, spin-polarised): 11 min on 16 vCPUs (AMD EPYC).", "phono3py and FourPhonon, phonon Boltzmann transport with three-phonon scattering and randomly sampled four-phonon processes, after a fit of force constants to given forces (40 atoms, 81 three-phonon q-points): 7.6 min on 16 vCPUs (AMD EPYC).", "Together these used 65 vCPU-hours."]}}